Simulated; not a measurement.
{"formula": "Ca7Pd2Au2", "space_group": "Imm2", "property": "Bader charges", "method": {"name": "r²SCAN, with Bader's analysis of the density", "program": "our DFT code", "known_error": "In our tests on over 100 crystals, our DFT code's and VASP's mean charges of an element differed by 0.01 e in the median, and by about 0.3 e at most, in perchlorates, where our DFT code's match a calculation with all the electrons."}, "notes": ["Sites are numbered by element in the order of the structure's list, and are given only where an element's atoms differ by 0.05 e or more.", "A Bader charge is not an oxidation state: in a salt it's usually smaller, and in an alloy it also counts how the atoms share the space.", "Our own script averages the atoms' charges, and gives any maximum of the density on a bond between two like atoms of a non-metal or metalloid to those atoms.", "Electrons between the atoms, as in an electride, count as an atom's unless the density has a maximum there.", "The values leave out spin–orbit coupling."], "structure": {"cell": {"a": 4.178, "b": 15.376, "c": 9.5}, "sites": [["Ca", "2a", 0, 0, 0], ["Ca", "4d", 0, 0.1157, 0.4067], ["Ca", "4d", 0, 0.3149, 0.617], ["Ca", "4d", 0, 0.3632, 0.2397], ["Pd", "4d", 0, 0.237, 0.9169], ["Au", "2a", 0, 0, 0.6709], ["Au", "2b", 0, 0.5, 0.7343]], "relaxed_in": "r²SCAN", "starting_structure": "a calculated one from the Alexandria database"}, "values": {"mean_charges_e": {"Ca": 1.28, "Pd": -2.42, "Au": -2.05}, "charges_of_unlike_sites_e": {"Ca1": 1.28, "Ca2": 1.31, "Ca3": 1.23, "Ca4": 1.3, "Au1": -1.93, "Au2": -2.18}, "mean_basin_volumes_Å3": {"Ca": 16.6, "Pd": 47.6, "Au": 46.8}}, "ground_state": {"method": "r²SCAN", "program": "our DFT code", "energy_above_hull_meV_per_atom": 19, "magnetic_order": "none"}, "run_times": {"this_property": ["Our DFT code, r²SCAN single point with Bader charges (11 atoms, 288 k-points): 67 s on 4 vCPUs (AMD EPYC)."]}}